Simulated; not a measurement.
{"formula": "BaLa8Ir5", "space_group": "C2/m", "property": "Bader charges", "method": {"name": "r²SCAN, with Bader's analysis of the density", "program": "our DFT code", "known_error": "In our tests on over 100 crystals, our DFT code's and VASP's mean charges of an element differed by 0.01 e in the median, and by about 0.3 e at most, in perchlorates, where our DFT code's match a calculation with all the electrons."}, "notes": ["Sites are numbered by element in the order of the structure's list, and are given only where an element's atoms differ by 0.05 e or more.", "A Bader charge is not an oxidation state: in a salt it's usually smaller, and in an alloy it also counts how the atoms share the space.", "Our own script averages the atoms' charges, and gives any maximum of the density on a bond between two like atoms of a non-metal or metalloid to those atoms.", "Electrons between the atoms, as in an electride, count as an atom's unless the density has a maximum there.", "The values leave out spin–orbit coupling."], "caution": "The crystal's structure or ground state is in some doubt; see the notes after the results.", "structure": {"cell": {"a": 21.971, "b": 4.292, "c": 10.385, "beta": 103.65}, "sites": [["Ba", "2a", 0, 0, 0], ["La", "4i", 0.0727, 0, 0.6524], ["La", "4i", 0.2573, 0, 0.3378], ["La", "4i", 0.3206, 0, 0.0132], ["La", "4i", 0.4024, 0, 0.6397], ["Ir", "2d", 0, 0.5, 0.5], ["Ir", "4i", 0.1667, 0, 0.5074], ["Ir", "4i", 0.2024, 0, 0.8206]], "relaxed_in": "r²SCAN", "starting_structure": "a calculated one from the Alexandria database"}, "values": {"mean_charges_e": {"Ba": 0.41, "La": 1.14, "Ir": -1.9}, "charges_of_unlike_sites_e": {"La1": 1.24, "La2": 1.36, "La3": 1.01, "La4": 0.93, "Ir1": -2.02, "Ir2": -1.82, "Ir3": -1.93}, "mean_basin_volumes_Å3": {"Ba": 53.2, "La": 31.2, "Ir": 34.6}}, "ground_state": {"method": "r²SCAN", "program": "our DFT code", "energy_above_hull_meV_per_atom": 16, "magnetic_order": "ferromagnetic", "kind_of_order_is_decided_in_this_method": false}, "notes_on_the_results": {"notes": ["The remaining notes are on the crystal's structure and ground state.", "The magnetic order is undecided, since no order with opposed spins was tried. DFT often gives a metal weak moments that the real one lacks, so this one's may not be real."]}, "run_times": {"this_property": ["Our DFT code, r²SCAN single point with Bader charges, 2 runs (14 atoms, 192 k-points, spin-polarised): 2.7 to 2.9 min each on 16 vCPUs (AMD EPYC)."]}}